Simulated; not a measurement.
{"formula": "YMgNiPd", "space_group": "F-43m", "property": "relaxed structure and formation energy", "method": {"name": "r²SCAN", "program": "dft", "known_error": "On alloys and other crystals with few anions or none in our tests, it missed measured formation enthalpies by 0.05 eV per atom and volumes by 1.5% on average. Its competing phases and elements may have used any of our builds. Put on one zero, their energies agreed within 0.13 meV per atom in nine of ten, but about one magnetic run in fifty ended in another state."}, "notes": ["A learned potential took the relaxation's first steps, and DFT finished it. No distortion of lower symmetry was looked for, except any that an order of spins or orbitals brings, so the crystal may be unstable against one.", "The hull is built from a list of measured and predicted phases of these elements, in the same method. Most of those were relaxed by a learned potential and then loosely by DFT, which in a few left the potential's cell as it was.", "In our tests the cohesive energies of 22 transition metals missed by 0.4 eV per atom on average, and a compound carries its elements' errors in proportion.", "The states at the Fermi level are averaged over about 0.1 eV.", "Our list of phases has no other structure of this formula, so none was compared."], "values": {"formation_energy_eV_per_atom": -0.474, "energy_above_hull_meV_per_atom": 114, "cohesive_energy_eV_per_atom": 4.12, "band_gap_eV": 0.0, "states_at_fermi_level_per_eV_per_atom": 0.6, "unenhanced_sommerfeld_coefficient_mJ_per_K2_per_mol_of_atoms": 1.42, "density_g_per_cm3": 6.46, "volume_Å3_per_atom": 17.89, "magnetic_order": "none", "dimensions_of_bonding": 3, "is_polar": false, "nearest_neighbours_Å": {"Mg–Ni": 2.85, "Y–Ni": 2.85, "Y–Pd": 2.85}, "neighbours": {"Y": "4 Ni at 2.85 Å, 4 Pd at 2.85 Å and 6 Mg at 3.30 Å", "Mg": "4 Ni at 2.85 Å, 4 Pd at 2.85 Å and 6 Y at 3.30 Å", "Ni": "4 Mg at 2.85 Å, 4 Y at 2.85 Å and 6 Pd at 3.30 Å", "Pd": "4 Y at 2.85 Å, 4 Mg at 2.85 Å and 6 Ni at 3.30 Å"}, "lowest_mixture_of_other_formulas": [{"formula": "YMgNi4", "space_group": "F-43m", "share_of_atoms": 0.375, "formation_energy_eV_per_atom": -0.337, "structure_is_from": "the Materials Project"}, {"formula": "YMgPd", "space_group": "P-62m", "share_of_atoms": 0.375, "formation_energy_eV_per_atom": -0.688, "structure_is_from": "the Materials Project"}, {"formula": "MgPd", "space_group": "Pm-3m", "share_of_atoms": 0.125, "formation_energy_eV_per_atom": -0.717, "structure_is_from": "the Materials Project"}, {"formula": "YPd", "space_group": "Cmcm", "share_of_atoms": 0.125, "formation_energy_eV_per_atom": -0.921, "structure_is_from": "the Materials Project"}], "energy_above_that_mixture_meV_per_atom": 114}, "structure": {"cell": {"a": 6.591}, "sites": [["Y", "4a", 0, 0, 0], ["Mg", "4b", 0.5, 0.5, 0.5], ["Ni", "4c", 0.25, 0.25, 0.25], ["Pd", "4d", 0.75, 0.75, 0.75]], "relaxed_in": "r²SCAN", "before_relaxation": {"source": "a calculated one from the Alexandria database", "space_group": "F-43m", "cell": {"a": 6.648}, "sites": [["Y", "4a", 0, 0, 0], ["Mg", "4b", 0.5, 0.5, 0.5], ["Ni", "4c", 0.25, 0.25, 0.25], ["Pd", "4d", 0.75, 0.75, 0.75]]}}, "notes_on_the_results": {"notes": ["The formation energy is relative to hcp Y (ferromagnetic in r²SCAN, unlike the real metal; the moments lower that metal by about 40 meV per Y atom), hcp Mg, ferromagnetic fcc Ni and fcc Pd (ferromagnetic in r²SCAN, unlike the real metal; the moments lower that metal by about 10 meV per Pd atom).", "No lower state came from starting with parallel or opposed spins. The first, coarse run had moments, which died in the relaxation."]}, "run_times": {"relaxation_and_ground_state": ["The learned potential PET-OMat, first guess at the structure, which DFT may not use (4 atoms): 9 s on 4 vCPUs (AMD EPYC).", "r²SCAN single point, 8 runs: from 8 s (4 atoms, 432 k-points, light settings) to 33 s (8 atoms, 256 k-points, spin-polarised, light settings) on 4 vCPUs (Intel Xeon), summing to 2.1 min.", "r²SCAN relaxation, 3 runs (4 atoms): from 16 s (8×8×8 k-mesh, spin-polarised, 4 steps) to 24 s (14×14×14 k-mesh, 2 steps) on 4 vCPUs (Intel Xeon), summing to 58 s.", "r²SCAN single point with band energies (4 atoms, 9×9×9 k-mesh, bands at 108 k-points): 16 s on 4 vCPUs (Intel Xeon).", "Together these used 14 vCPU-minutes."]}}